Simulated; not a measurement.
{"formula": "K4SnGeSe6", "space_group": "P1", "property": "Bader charges", "method": {"name": "r²SCAN+rVV10, with Bader's analysis of the density", "program": "our DFT code", "known_error": "In our tests on over 100 crystals, our DFT code's and VASP's mean charges of an element differed by 0.01 e in the median, and by about 0.3 e at most, in perchlorates, where our DFT code's match a calculation with all the electrons."}, "notes": ["Sites are numbered by element in the order of the structure's list, and are given only where an element's atoms differ by 0.05 e or more.", "A Bader charge is not an oxidation state: in a salt it's usually smaller, and in an alloy it also counts how the atoms share the space.", "Our own script averages the atoms' charges, and gives any maximum of the density on a bond between two like atoms of a non-metal or metalloid to those atoms.", "The values leave out spin–orbit coupling.", "The remaining notes are on the crystal's structure and ground state.", "The gap in r²SCAN+rVV10 is typically 20 to 30% too narrow, by our tests."], "values": {"mean_charges_e": {"K": 0.82, "Sn": 1.25, "Ge": 1.03, "Se": -0.93}, "charges_of_unlike_sites_e": {"Se1": -1.01, "Se2": -0.81, "Se3": -1.0, "Se4": -0.95, "Se5": -0.83, "Se6": -0.95}, "mean_basin_volumes_Å3": {"K": 22.5, "Sn": 21.6, "Ge": 16.1, "Se": 42.1}}, "structure": {"cell": {"a": 6.824, "b": 7.455, "c": 8.542, "alpha": 75.07, "beta": 74.06, "gamma": 67.38}, "sites": [["K", "1a", 0, 0, 0], ["K", "1a", 0.211, 0.4115, 0.223], ["K", "1a", 0.4748, 0.7326, 0.4221], ["K", "1a", 0.751, 0.6728, 0.7943], ["Sn", "1a", 0.4655, 0.2654, 0.7969], ["Ge", "1a", 0.7592, 0.141, 0.4189], ["Se", "1a", 0.2579, 0.6135, 0.8234], ["Se", "1a", 0.3967, 0.1495, 0.56], ["Se", "1a", 0.4764, 0.0042, 0.0437], ["Se", "1a", 0.7449, 0.3848, 0.1874], ["Se", "1a", 0.85, 0.2491, 0.6318], ["Se", "1a", 0.9582, 0.8165, 0.3956]], "relaxed_in": "r²SCAN+rVV10", "starting_structure": "a calculated one from the Open Quantum Materials Database"}, "ground_state": {"method": "r²SCAN+rVV10", "program": "our DFT code", "energy_above_hull_meV_per_atom": 6, "magnetic_order": "none"}, "run_times": {"this_property": ["Our DFT code, r²SCAN+rVV10 single point with Bader charges (12 atoms, 120 k-points): 28 s on 16 vCPUs (Intel Xeon)."]}}